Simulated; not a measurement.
{"formula": "LaNiRhGaSn", "space_group": "P4/nmm", "property": "relaxed structure and formation energy", "method": {"name": "r²SCAN", "program": "dft", "known_error": "On alloys and other crystals with few anions or none in our tests, it missed measured formation enthalpies by 0.05 eV per atom and volumes by 1.5% on average. Its competing phases and elements may have used any of our builds. Put on one zero, their energies agreed within 0.13 meV per atom in nine of ten, but about one magnetic run in fifty ended in another state."}, "notes": ["A learned potential took the relaxation's first steps, and DFT finished it. No distortion of lower symmetry was looked for, except any that an order of spins or orbitals brings, so the crystal may be unstable against one.", "The values with spin–orbit coupling rest on a further run, with no atom moved. All the others leave it out.", "The hull is built from a list of measured and predicted phases of these elements, in the same method. Most of those were relaxed by a learned potential and then loosely by DFT, which in a few left the potential's cell as it was.", "In our tests the cohesive energies of 22 transition metals missed by 0.4 eV per atom on average, and a compound carries its elements' errors in proportion.", "The states at the Fermi level are averaged over about 0.1 eV.", "Our list of phases has no other structure of this formula, so none was compared.", "r²SCAN puts grey tin, the reference for Sn, about 0.1 eV per atom too far below white tin, the metal (against the real difference in Mehl et al., arXiv:2010.07168). So a metal's formation energy can be about 0.1 eV too high for each Sn atom, as our fit to measured intermetallics also finds, with a wide scatter. That changes its energy above the hull only where elemental Sn is a competing phase."], "values": {"formation_energy_eV_per_atom": -0.699, "energy_above_hull_meV_per_atom": 41, "cohesive_energy_eV_per_atom": 4.72, "band_gap_eV": 0.0, "states_at_fermi_level_per_eV_per_atom": 0.67, "unenhanced_sommerfeld_coefficient_mJ_per_K2_per_mol_of_atoms": 1.58, "density_g_per_cm3": 8.33, "volume_Å3_per_atom": 19.5, "magnetic_order": "none", "formation_energy_with_spin_orbit_eV_per_atom": -0.7, "band_gap_with_spin_orbit_eV": 0.0, "states_at_fermi_level_with_spin_orbit_per_eV_per_atom": 0.67, "dimensions_of_bonding": 3, "is_polar": false, "nearest_neighbours_Å": {"Ni–Ga": 2.45, "Ni–Sn": 2.54, "Rh–Sn": 2.62, "La–Ga": 3.26}, "neighbours": {"La": "4 Ga at 3.26 Å, 4 Sn at 3.33 Å, 4 Ni at 3.35 Å and 4 Rh at 3.47 Å", "Ni": "4 Ga at 2.45 Å, 1 Sn at 2.54 Å and 4 La at 3.35 Å", "Rh": "4 Sn at 2.62 Å, 4 Rh at 3.09 Å and 4 La at 3.47 Å", "Ga": "4 Ni at 2.45 Å, 4 Ga at 3.09 Å and 4 La at 3.26 Å", "Sn": "1 Ni at 2.54 Å, 4 Rh at 2.62 Å and 4 La at 3.33 Å"}, "shortest_distances_of_other_pairs_Å": {"Ni–Ni": 3.81}, "lowest_mixture_of_other_formulas": [{"formula": "LaRh2Ga2", "space_group": "I4/mmm", "share_of_atoms": 0.4, "formation_energy_eV_per_atom": -0.9, "structure_is_from": "OQMD"}, {"formula": "LaNiSn2", "space_group": "Cmcm", "share_of_atoms": 0.32, "formation_energy_eV_per_atom": -0.698, "structure_is_from": "the Materials Project"}, {"formula": "Ni3Ga", "space_group": "Pm-3m", "share_of_atoms": 0.16, "formation_energy_eV_per_atom": -0.278, "structure_is_from": "the Materials Project"}, {"formula": "LaRhSn", "space_group": "P-62m", "share_of_atoms": 0.12, "formation_energy_eV_per_atom": -0.937, "structure_is_from": "the Materials Project"}], "energy_above_that_mixture_meV_per_atom": 41}, "structure": {"origin_choice": 2, "cell": {"a": 4.366, "c": 10.233}, "sites": [["La", "2c", 0.25, 0.25, 0.264], ["Ni", "2c", 0.25, 0.25, 0.6091], ["Rh", "2a", 0.75, 0.25, 0], ["Ga", "2b", 0.75, 0.25, 0.5], ["Sn", "2c", 0.25, 0.25, 0.8577]], "relaxed_in": "r²SCAN", "before_relaxation": {"source": "a calculated one from the Open Quantum Materials Database", "space_group": "P4/nmm", "origin_choice": 2, "cell": {"a": 4.408, "c": 10.196}, "sites": [["La", "2c", 0.25, 0.25, 0.2616], ["Ni", "2c", 0.25, 0.25, 0.6078], ["Rh", "2a", 0.75, 0.25, 0], ["Ga", "2b", 0.75, 0.25, 0.5], ["Sn", "2c", 0.25, 0.25, 0.8559]]}}, "notes_on_the_results": {"notes": ["The formation energy is relative to double hcp La, ferromagnetic fcc Ni, fcc Rh, α-Ga and grey Sn.", "No lower state came from starting with parallel or opposed spins."]}, "run_times": {"relaxation_and_ground_state": ["The learned potential PET-OMat, first guess at the structure, which DFT may not use (10 atoms): 9 s on 4 vCPUs (AMD EPYC).", "r²SCAN single point, 8 runs (10 atoms): from 8 s (196 k-points, light settings) to 29 s (192 k-points, spin-polarised, light settings) on 4 vCPUs (AMD EPYC), summing to 2.2 min.", "r²SCAN single point, 4 runs (20 atoms, spin-polarised, light settings): from 16 s to 28 s (both of those: 96 k-points) on 16 vCPUs (AMD EPYC), summing to 80 s.", "r²SCAN relaxation (10 atoms, 196 k-points, 6 steps): 26 s on 4 vCPUs (AMD EPYC).", "r²SCAN relaxation (10 atoms, 432 k-points, 6 steps): 15 s on 16 vCPUs (AMD EPYC).", "r²SCAN single point with band energies (10 atoms, 256 k-points, bands at 115 k-points): 10 s on 16 vCPUs (AMD EPYC).", "r²SCAN single point with density of states (10 atoms, 147 k-points, 1,176-point k-mesh for the density of states): 10 s on 16 vCPUs (AMD EPYC).", "r²SCAN+SOC single point with density of states (10 atoms, 147 k-points, 1,176-point k-mesh for the density of states): 30 s on 16 vCPUs (AMD EPYC).", "Together these used 50 vCPU-minutes."]}}